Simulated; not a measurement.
{"formula": "LiLaTl2", "space_group": "Fm-3m", "property": "plasma frequency and Fermi velocity", "method": {"name": "r²SCAN", "program": "The DFT code and BoltzTraP2 26.3.1", "known_error": "In our tests on 28 metals, its plasma frequencies missed the measured ones by 13% in the median and were mostly too high, most of all in the magnets Fe and FeSn, at 1.7 and 2.6 times the measured."}, "notes": ["BoltzTraP2 interpolated the bands from 2925 irreducible k-points. The sums over the Fermi surface are at 300 K, without spin–orbit coupling. The plasma frequency is Drude's, unscreened. All electrons are taken to have one mean free path λ, which isn't calculated. Correlations that make electrons heavier are left out."], "caution": "The crystal's structure or ground state is in some doubt; see the notes after the results.", "values": {"plasma_frequency_eV": 4.87, "rms_fermi_velocity_1e5_m_per_s": 8.21, "resistivity_times_mean_free_path_1e-16_ohm_m2": 18.0}, "structure": {"cell": {"a": 7.554}, "sites": [["Li", "4a", 0, 0, 0], ["La", "4b", 0.5, 0.5, 0.5], ["Tl", "8c", 0.25, 0.25, 0.25]], "relaxed_in": "r²SCAN", "starting_structure": "a calculated one from the Materials Project"}, "ground_state": {"method": "r²SCAN", "program": "dft", "energy_above_hull_meV_per_atom": 27, "magnetic_order": "none"}, "notes_on_the_results": {"notes": ["On their own k-mesh, these sums have 0.36 states per eV and atom at the Fermi level.", "The remaining notes are on the crystal's structure and ground state.", "The crystal lies 27 meV per atom above another structure of this formula, one built by analogy with a form of LiLaGe₂, in space group Pnma.", "Spin–orbit coupling takes the ground state's density of states at the Fermi level from 0.38 to 0.24 per eV per atom."]}, "run_times": {"this_property": ["r²SCAN single point with band energies, 9 runs (4 atoms, 432 k-points): from 6 s (bands at 35 k-points) to 25 s (bands at 320 k-points) on 4 vCPUs (Intel Xeon), summing to 2.4 min.", "r²SCAN single point with band energies, 2 runs (4 atoms, 432 k-points): 7 s (bands at 1,059 k-points) and 12 s (bands at 2,925 k-points) on 16 vCPUs (Intel Xeon).", "BoltzTraP2, band interpolation and Boltzmann transport, 6 runs (4 atoms, 3 bands): from 8 s (165 irreducible k-points) to 3.1 min (2,925 irreducible k-points) on 4 vCPUs (AMD EPYC), summing to 4.3 min.", "Together these used 32 vCPU-minutes."]}}